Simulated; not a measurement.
{"fragment": "CH3CHC", "formula": "C3H4", "face": "Ir(100)", "about": "Part of a network of reactions for the thermal atomic layer deposition of Ir on itself. The slab was cut from the crystal at rev-vdW-DF2's lattice (a = 3.859 Å), and is 7.7 Å thick, with its lowest 60% of atoms held. In rev-vdW-DF2 its surface energy is 22% above that of the lowest face that was tried, (111). In rev-vdW-DF2's tests of this slab with Cl, CO and an adatom, a finer k-mesh than the energies' moved an energy of adsorption by up to 0.009 eV (0.5%), a wider cell (where the site was the same) by 0.02 eV (0.9%), and more held layers by 0.06 eV (3.3%), where the percentages are of those energies' mean size. This face is as it was cut. A real clean Ir(100) takes on a denser, nearly hexagonal top layer, which many adsorbates undo, and which wasn't calculated.", "method": "Plane-wave PAW DFT. rev-vdW-DF2 made the structures and vibrations, from starts that learned potentials proposed, and r²SCAN+rVV10, optB88-vdW and RPBE are single points on those structures. optB88-vdW is close kin to rev-vdW-DF2, so their agreement shows little, and RPBE has no dispersion, so it binds large fragments too weakly. A star marks what is adsorbed. Each fragment is alone in its cell on a clean face, where a film that grows is crowded and rough. Energies are electronic, with no zero-point energy unless they say so. The slab is Ir80, with its lowest 48 atoms held, in a cell of 1.19 nm² by 25 Å, with a dipole correction. Its k-mesh is 2×2 shifted for structures and 3×3 shifted for energies, which are extrapolated from a Gaussian smearing of 0.2 eV. Each energy had a search for lower electronic states. rev-vdW-DF2's also tested for a magnet, and the other methods have spin only where it found one. Free molecules and solids were relaxed in rev-vdW-DF2 too, in cells and meshes of their own, and each method has one cutoff for them and the slab. Atoms count as bonded within 1.22 times the sum of their covalent radii plus 0.1 Å, and hollows of different stacking aren't told apart. Wavenumbers are with the slab held still, so by the reduced mass the stretch of a bond to one of its atoms is too low, by up to about half where that atom is much the lighter.", "search": "The learned potential PET-MAD relaxed 112 starts, which were made by docking it at random sites. It then tried 64 changes to the lowest. Another learned potential relaxed 144 more starts. DFT relaxed 4 of the proposed structures.", "known_errors": ["Against 9 binding energies of H, O and small molecules on Ru, Rh and Ir, derived from measurements, the mean absolute error was 0.33 eV (29% of the mean size) in rev-vdW-DF2, 0.49 (43%) in r²SCAN+rVV10, 0.33 (29%) in optB88-vdW and 0.29 (25%) in RPBE. In rev-vdW-DF2, all of them were too strong. RPBE's error is mostly that of NH₃ and two alkanes, which it binds too weakly or not at all. In rev-vdW-DF2, 7 differences between them of over 0.2 eV (0.61 on average) were 25% off, and 100% had the right sign. So rev-vdW-DF2 missed our pass mark (0.2 eV and 25%, with differences under 50% off and 85% right in sign). Trends between faces are barely tested. No measured case had a halogen, a precursor or a large ligand, or was on Mo or a compound.", "A random 75 early fragments were searched again, about three times as hard and from another seed. In rev-vdW-DF2 that found a state over 0.1 eV lower (3% of a mean formation energy) in 6 of them, by at most 0.8 eV. The larger ones among them had had about 50 to 65 starts on PET-MAD, where later ones have 112."], "formation_energy_eV": {"reaction": "3 CH4(g) → CH3CHC* + 4 H2(g)", "rev-vdW-DF2": 1.74, "r²SCAN+rVV10": 1.87, "optB88-vdW": 1.83, "RPBE": 2.77, "range": "1.03 eV, 50% of their mean size (0.13 eV without RPBE)", "signs": "agree"}, "in_rev-vdW-DF2": {"bonded": "C to 4 Ir; C to 1 Ir", "bonds_to_the_slab_Å": {"C1–Ir(s)": [2.15, 2.17, 2.17, 2.2], "C2–Ir(s)": [2.25]}, "own_bonds_Å": {"C1–C2": 1.44, "C2–H3": 1.1, "C2–C4": 1.5, "C4–H5": 1.1, "C4–H6": 1.1, "C4–H7": 1.1}, "bader_charge_e": -0.34, "bader_charges_e": {"C1": -0.45, "C2": -0.04, "H3": 0.05, "C4": 0.03, "H5": 0.02, "H6": 0.02, "H7": 0.03}, "work_function_eV": {"clean": 5.81, "with_it": 5.31}, "d_band_centre_of_the_bonded_atoms_when_clean_eV": -2.02, "largest_move_of_a_slab_atom_Å": 0.11, "wavenumbers_cm-1": "104 126 172 238 268 345 427 510 832 888 996 1051 1188 1329 1344 1405 1422 2909 2973 2998 3012", "poses_and_their_eV_above_it_on_the_structures_mesh": [["C to 4 Ir; C to 1 Ir", 0.0], ["C to 2 Ir; C to 1 Ir", 0.38]], "structure_Å": "C1 0.00 0.00 1.06; C2 -0.65 0.69 2.14; H3 -0.11 1.54 2.58; C4 -1.65 0.05 3.07; H5 -2.16 -0.80 2.60; H6 -1.12 -0.31 3.97; H7 -2.40 0.79 3.40; Ir(s) -1.34 -1.39 0.02; Ir(s) -1.37 1.35 0.11; Ir(s) 1.35 -1.37 0.06; Ir(s) 1.38 1.32 0.02"}, "run_times": ["a search for a fragment's poses with the learned potential PET-MAD (87 atoms): 466 s on 16 vCPUs (AMD EPYC).", "relaxations with a learned potential, and not DFT (87 atoms): 19 s on one shared H100.", "rev-vdW-DF2 relaxation of a slab, 5 runs (80 to 87 atoms): 58 to 586 s each on 16 vCPUs (AMD EPYC, Intel Xeon).", "rev-vdW-DF2 single point on a slab, with a search for lower electronic states, 3 runs (80 to 87 atoms): 29 to 653 s each on 16 vCPUs (AMD EPYC, Intel Xeon).", "r²SCAN+rVV10 single point on a slab, with a search for lower electronic states, 2 runs (80 to 87 atoms): 193 to 732 s each on 16 vCPUs (AMD EPYC, Intel Xeon).", "optB88-vdW single point on a slab, with a search for lower electronic states, 2 runs (80 to 87 atoms): 49 to 260 s each on 16 vCPUs (AMD EPYC, Intel Xeon).", "RPBE single point on a slab, with a search for lower electronic states, 2 runs (80 to 87 atoms): 56 to 143 s each on 16 vCPUs (AMD EPYC, Intel Xeon).", "rev-vdW-DF2 force constants of an adsorbate by finite differences in the DFT code, 2 runs (87 atoms): 1,006 to 1,286 s each on 16 vCPUs (Intel Xeon)."]}